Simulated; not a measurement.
{"property": "hyperfine couplings of a paramagnetic defect, as ESR and ENDOR would see them", "host": "4H-SiC", "formula": "SiC", "defect": "an interstitial Au", "symbol": "Au_i", "charge": 2, "spin_S": "1/2", "method": "Every coupling is calculated by DFT, and not measured, in the plane-wave PAW program VASP 6.6.1 (a patched build), with the tensors as in Szász, Hornos, Marsman and Gali (Phys. Rev. B 88, 075202). Each is under its method's name: the screened hybrid HSE06; DD-PBE0, an unscreened hybrid with a share of 1/ε∞ = 0.151 of exact exchange (with ε∞ from r²SCAN in our DFT code); the meta-GGA r²SCAN; or the GGA PBEsol. With less exact exchange a trapped carrier tends to spread further. The cell has 160 sites, on r²SCAN's lattice from our DFT code, with the Γ point alone, a cutoff of 400 eV and the PAW files Au, C and Si_GW. The starting structure and the spin came from an earlier search over sites, shapes and spins, in r²SCAN and HSE06 in our DFT code. HSE06 relaxed it at that spin, aiming at forces under 0.05 eV/Å. Each method was then made self-consistent at that one structure and spin, from HSE06's orbitals. To show the one k-point's error, which is probably smaller in the hybrids, PBEsol was also run on a 2×2×2 Monkhorst–Pack mesh. The contact term includes VASP's perturbative term for the core's polarisation at Au and C, which VASP finds with a GGA's potential in every method. It leaves out the frozen core's polarisation at Si. No quadrupole coupling is given for Au, as the field gradient there depends too much on the PAW file or on spin–orbit coupling. The calculation is scalar-relativistic, with no spin–orbit coupling, and so has no g shift and no orbital term. It has no vibrations either. Nuclear spins, moments and abundances are from EasySpin's table, after Stone (IAEA INDC(NDS)-0658 and 0650).", "lab_check": "For transition-metal guests' own nuclei, the method missed its check against 28 measured couplings: HSE06's median error in a coupling's size was 39%, with 8 within 30%. DD-PBE0's was 39%, r²SCAN's 51% and PBEsol's 48%. Even the 16 d³ and d⁵ ions of V to Fe, which have little orbital moment, were all too small in size in HSE06, by 30 to 57%. The 5 d⁷ and d⁸ ions of Co, Ni and Cu, whose orbital term is left out, were all too large, by 15 to 216%. For nuclei other than transition-metal guests' own, the method passed its check against 73 measured couplings of 45 centres: HSE06's median error in a coupling's size was 7%, with 65 within 30%. DD-PBE0's was 7%, r²SCAN's 10% and PBEsol's 19%. HSE06's median error in 16 measured quadrupole couplings' sizes was 8%, and 58 of 71 centres had the point group of their source's model. Signs weren't checked, and many of the measured values were read from abstracts or from others' tables. Another 8 measured centres have no finished calculation.", "known_error": "In tests in HSE06 on a few centres, the largest coupling of the atom with the most spin changed by up to 7% in a cell twice as large (5 centres, in SiC, AlN, Si₃N₄ and HfO₂), by up to 3% with a higher cutoff and finer grids (9 centres), and by under 1% when relaxed further (10). In the first two of those tests, weaker couplings changed by up to 11% and 6%. All of those were at the Γ point. For five more centres in smaller cells of InGaZnO₄, In₂O₃ and ZnO, three of them at a mean-value point, the higher cutoff and finer grids changed none by over 4%. In narrower gaps the spin reaches further, and the errors are larger: for Se⁺ in Si, in PBEsol, 512 sites on a mesh changed the nearest Si's coupling by about 20%, and a weaker one by over a factor of two. Each PAW file was tested on a few small radicals or free ions, against all-electron X2C in PySCF in the same functional, with the coupling's operator by our own code. Each isotope below has VASP's error in a for the worst test with s-like spin, and for the worst with pure p or d spin, whose a comes from polarisation alone, where there was such a test. Those errors are percentages of the all-electron HSE06 value, and a positive one lies on the side away from zero. With p or d spin, much of r²SCAN's and PBEsol's difference from HSE06 in a is this error in the core's treatment, so b and the atoms' spins compare the functionals more fairly. The field gradients weren't tested in that way. Quadrupole couplings of B, Zn, Ga, Ge and In may be somewhat off. Searching 47 defects again, with three times the random moves, found a state that was over 0.1 eV lower at 5 of their 154 stable charges (3%), all in oxides.", "definitions": "Couplings are for H = S·A·I, with the state's whole spin S, and include the sign of the isotope's magnetic moment. The isotropic part a is the contact term. The axial part b is half of the dipolar principal value of largest size, so an axial tensor has a + 2b along its axis and a − b across it. At g = 2, 28.0 MHz splits a line by 1 mT. Vzz is the electric field gradient's principal value of largest size, and η is |Vxx − Vyy|/|Vzz|. In the methods other than HSE06, b and Vzz are from the principal values whose axes lie nearest to HSE06's. An atom's spin is the net spin, in electrons, of all the space that is nearer to it than to any other atom, so a vacancy's is shared among its neighbours. The parts by angular momentum are those within its PAW sphere, which misses much of a diffuse orbital and can take in some of a neighbour's. Places are in Å from the defect's middle. They and the axes are in the Cartesian frame of the primitive cell below. A small v is a vacancy.", "notes": ["Spin lies in the d shell of Au. Except in high-spin d⁵ and octahedral d³, the missing orbital term can change its couplings by up to a factor of three, or even their sign.", "The added Au has taken a site of Si, and the atom between the sites is the Si that it ousted."], "structure_in_HSE06": {"in_words": "One Si lies between the sites, with 4 C at 1.84 to 1.90 Å, 1 Au at 2.31 Å and 5 Si at 2.40 to 2.49 Å. One Au lies 0.30 Å from a 4-fold site of Si, with 4 C at 2.04 to 2.38 Å and 1 Si at 2.31 Å. Those two atoms are 2.31 Å apart.", "atoms_as_element_x_y_z_spin": ["Si -0.01 -0.91 -0.70 0.02", "Au 0.01 0.91 0.70 0.17", "C -1.72 -0.36 -0.31 0.03", "C 1.70 -0.35 -0.31 0.03", "C -0.01 -1.06 -2.59 0.00", "C -0.01 -2.74 -0.17 0.00", "C -0.01 0.73 2.73 0.09", "C 0.01 2.78 -0.26 0.36", "Si -1.73 -0.15 -2.18 0.00", "Si 1.72 -0.15 -2.18 0.00", "Si 1.71 -2.03 0.56 0.01", "Si -1.73 -2.04 0.56 0.01", "Si -0.01 -2.95 -2.13 0.00"]}, "spin_on_all_atoms_by_element": {"HSE06": {"Au": 0.17, "C": 0.74, "Si": 0.09}, "DD-PBE0": {"Au": 0.16, "C": 0.73, "Si": 0.1}, "r²SCAN": {"Au": 0.16, "C": 0.75, "Si": 0.09}, "PBEsol": {"Au": 0.15, "C": 0.72, "Si": 0.12}, "PBEsol on the mesh": {"Au": 0.15, "C": 0.71, "Si": 0.14}}, "isotopes": {"¹⁹⁷Au": {"I": "3/2", "γ/2π_MHz/T": 0.741, "Q_barn": 0.547, "natural_abundance_percent": 100.0, "tests_on_radicals": {"with pure d spin": {"all_electron_a_in_HSE06_MHz": -179, "VASP's_error_percent": {"HSE06": -9, "PBEsol": 14}}, "with s-like spin": {"all_electron_a_in_HSE06_MHz": 2786, "VASP's_error_percent": {"HSE06": 5, "r²SCAN": 8, "PBEsol": 12}}, "VASP's_error_in_b_in_HSE06_percent": 25}}, "²⁹Si": {"I": "1/2", "γ/2π_MHz/T": -8.465, "natural_abundance_percent": 4.6832, "tests_on_radicals": {"with s-like spin": {"all_electron_a_in_HSE06_MHz": -416, "VASP's_error_percent": {"HSE06": 1, "r²SCAN": -5, "PBEsol": 2}}, "with pure p spin": {"all_electron_a_in_HSE06_MHz": -145, "VASP's_error_percent": {"HSE06": 3, "r²SCAN": -15, "PBEsol": 8}}, "VASP's_error_in_b_in_HSE06_percent": -1}}, "¹³C": {"I": "1/2", "γ/2π_MHz/T": 10.708, "natural_abundance_percent": 1.07, "tests_on_radicals": {"with s-like spin": {"all_electron_a_in_HSE06_MHz": 288, "VASP's_error_percent": {"HSE06": 1, "r²SCAN": 9, "PBEsol": 5}}, "with pure p spin": {"all_electron_a_in_HSE06_MHz": 83.2, "VASP's_error_percent": {"HSE06": 5, "r²SCAN": 40, "PBEsol": 19}}, "VASP's_error_in_b_in_HSE06_percent": 3}}}, "about_the_shells": "No symmetry was imposed on the runs. The approximate point group has those of the crystal's operations that keep the nearby atoms within 0.07 Å (0.2 Å in a flexible network, if its bonds match), and the main spins and their couplings within 15%, in HSE06 or on a mesh if one was run. Spins and tensors are averaged over it, since the supercell and its k-point often have less symmetry than the defect. Where they split like nuclei by more than that, the group found is too low. A shell is the nuclei of one element that lie about as far from the defect's middle and whose principal values match within about 5% of the largest, by symmetry or by chance. Its values are their mean, and its place, neighbours and axis are those of one of them. Only the defect's own atoms, those with the most spin and the most strongly coupled are given, and none that lies nearly as close to the defect's image in the next cell. The values are for one frozen structure, whose spin can be gathered on fewer atoms than ESR finds. A real centre that hops or tunnels between like distortions shows their average, and one on another of the host's sites may differ.", "approximate_point_group": "Cs", "shells": [{"nucleus": "¹⁹⁷Au", "count": 1, "role": "the defect's own", "caution": "Some of these results are doubtful; see the notes after them.", "place_Å": "0.01 0.91 0.70", "from_the_nearest_atom_with_the_most_spin_Å": 2.1, "neighbours": "4 C at 2.04 to 2.38 Å and 1 Si at 2.31 Å", "spin_on_each_atom": {"HSE06": 0.167, "DD-PBE0": 0.165, "r²SCAN": 0.157, "PBEsol": 0.152, "PBEsol on the mesh": 0.154}, "spin_in_its_sphere_in_HSE06": {"p": 0.086, "d": 0.074}, "isotropic_a_MHz": {"HSE06": -25.9, "DD-PBE0": -18.6, "r²SCAN": -30.0, "PBEsol": 4.25, "PBEsol on the mesh": -6.07}, "core's_part_of_a_in_HSE06_MHz": -10.6, "axial_b_MHz": {"HSE06": 22.3, "DD-PBE0": 21.4, "r²SCAN": 21.0, "PBEsol": 18.6, "PBEsol on the mesh": 19.7}, "principal_values_in_HSE06_MHz": [-52.2, -44.3, 18.8], "axis_of_b_in_HSE06": "0.00 0.82 -0.57", "notes_on_the_results": {"caution": ["Between the one k-point and the mesh, PBEsol differs by over a third in this shell's largest hyperfine coupling, so every method is rough there."]}}, {"nucleus": "²⁹Si", "count": 1, "role": "the defect's own", "place_Å": "-0.01 -0.91 -0.70", "from_the_nearest_atom_with_the_most_spin_Å": 3.72, "neighbours": "4 C at 1.84 to 1.90 Å, 1 Au at 2.31 Å and 5 Si at 2.40 to 2.49 Å", "spin_on_each_atom": {"HSE06": 0.021, "DD-PBE0": 0.021, "r²SCAN": 0.021, "PBEsol": 0.021, "PBEsol on the mesh": 0.023}, "spin_in_its_sphere_in_HSE06": {"s": 0.002, "p": 0.003, "d": 0.002}, "isotropic_a_MHz": {"PBEsol": -16.3, "PBEsol on the mesh": -10.2}, "axial_b_MHz": {"HSE06": -1.57, "DD-PBE0": -1.53, "r²SCAN": -1.73, "PBEsol": -1.36, "PBEsol on the mesh": -1.38}, "principal_values_in_HSE06_MHz": [-17.4, -12.9, -12.4], "axis_of_b_in_HSE06": "0.00 0.18 0.98"}, {"nucleus": "¹³C", "count": 1, "role": "the one with the most spin in HSE06", "place_Å": "0.01 2.78 -0.26", "neighbours": "3 Si at 1.83 to 1.84 Å and 1 Au at 2.10 Å", "spin_on_each_atom": {"HSE06": 0.355, "DD-PBE0": 0.331, "r²SCAN": 0.333, "PBEsol": 0.274, "PBEsol on the mesh": 0.273}, "spin_in_its_sphere_in_HSE06": {"s": 0.01, "p": 0.191}, "isotropic_a_MHz": {"HSE06": 28.2, "DD-PBE0": 24.3, "r²SCAN": 49.7, "PBEsol": 20.0, "PBEsol on the mesh": 19.2}, "core's_part_of_a_in_HSE06_MHz": -39.8, "axial_b_MHz": {"HSE06": 33.8, "DD-PBE0": 31.7, "r²SCAN": 33.0, "PBEsol": 25.8, "PBEsol on the mesh": 25.8}, "principal_values_in_HSE06_MHz": [95.9, -5.91, -5.35], "axis_of_b_in_HSE06": "0.00 0.94 -0.33"}, {"nucleus": "²⁹Si", "count": 2, "place_Å": "-1.55 3.40 0.50", "from_the_nearest_atom_with_the_most_spin_Å": 1.84, "neighbours": "4 C at 1.84 to 1.89 Å", "spin_on_each_atom": {"HSE06": 0.006, "DD-PBE0": 0.007, "r²SCAN": 0.005, "PBEsol": 0.01, "PBEsol on the mesh": 0.009}, "spin_in_its_sphere_in_HSE06": {"s": -0.003, "p": -0.005, "d": 0.009}, "isotropic_a_MHz": {"HSE06": 23.6, "DD-PBE0": 20.6, "r²SCAN": 21.1, "PBEsol": 14.1, "PBEsol on the mesh": 13.0}, "axial_b_MHz": {"HSE06": 0.26, "DD-PBE0": 0.27, "r²SCAN": 0.44, "PBEsol": 0.32, "PBEsol on the mesh": 0.22}, "principal_values_in_HSE06_MHz": [24.1, 23.4, 23.2], "axis_of_b_in_HSE06": "0.81 0.33 -0.48"}, {"nucleus": "²⁹Si", "count": 1, "place_Å": "0.00 2.51 -2.08", "from_the_nearest_atom_with_the_most_spin_Å": 1.83, "neighbours": "4 C at 1.83 to 1.90 Å", "spin_on_each_atom": {"HSE06": 0.011, "DD-PBE0": 0.011, "r²SCAN": 0.009, "PBEsol": 0.013, "PBEsol on the mesh": 0.014}, "spin_in_its_sphere_in_HSE06": {"s": -0.002, "p": -0.005, "d": 0.01}, "isotropic_a_MHz": {"HSE06": 21.8, "DD-PBE0": 19.2, "r²SCAN": 20.1, "PBEsol": 13.5, "PBEsol on the mesh": 13.4}, "axial_b_MHz": {"HSE06": 0.26, "DD-PBE0": 0.13, "r²SCAN": 0.12, "PBEsol": -0.15, "PBEsol on the mesh": -0.2}, "principal_values_in_HSE06_MHz": [22.3, 21.6, 21.5], "axis_of_b_in_HSE06": "0.00 0.84 -0.54"}, {"nucleus": "¹³C", "count": 1, "place_Å": "-0.01 0.73 2.73", "from_the_nearest_atom_with_the_most_spin_Å": 3.63, "neighbours": "3 Si at 1.82 to 1.83 Å and 1 Au at 2.04 Å", "spin_on_each_atom": {"HSE06": 0.09, "DD-PBE0": 0.089, "r²SCAN": 0.094, "PBEsol": 0.083, "PBEsol on the mesh": 0.098}, "spin_in_its_sphere_in_HSE06": {"s": 0.002, "p": 0.048}, "isotropic_a_MHz": {"HSE06": 3.7, "DD-PBE0": 2.76, "r²SCAN": 9.12, "PBEsol": 2.49, "PBEsol on the mesh": 3.2}, "core's_part_of_a_in_HSE06_MHz": -10.1, "axial_b_MHz": {"HSE06": 9.13, "DD-PBE0": 9.0, "r²SCAN": 9.72, "PBEsol": 8.11, "PBEsol on the mesh": 9.47}, "principal_values_in_HSE06_MHz": [22.0, -5.65, -5.22], "axis_of_b_in_HSE06": "0.00 -0.58 0.82"}, {"nucleus": "¹³C", "count": 1, "place_Å": "0.00 4.28 -2.69", "from_the_nearest_atom_with_the_most_spin_Å": 2.86, "neighbours": "4 Si at 1.88 to 1.89 Å", "spin_on_each_atom": {"HSE06": 0.036, "DD-PBE0": 0.036, "r²SCAN": 0.037, "PBEsol": 0.037, "PBEsol on the mesh": 0.04}, "spin_in_its_sphere_in_HSE06": {"s": 0.002, "p": 0.021}, "isotropic_a_MHz": {"HSE06": 13.2, "DD-PBE0": 12.0, "r²SCAN": 15.0, "PBEsol": 9.55, "PBEsol on the mesh": 10.3}, "core's_part_of_a_in_HSE06_MHz": -4.07, "axial_b_MHz": {"HSE06": 3.95, "DD-PBE0": 3.96, "r²SCAN": 4.12, "PBEsol": 3.9, "PBEsol on the mesh": 4.26}, "principal_values_in_HSE06_MHz": [21.1, 9.35, 9.15], "axis_of_b_in_HSE06": "0.00 0.79 -0.61"}, {"nucleus": "¹³C", "count": 2, "place_Å": "-1.54 5.17 -0.15", "from_the_nearest_atom_with_the_most_spin_Å": 2.85, "neighbours": "4 Si at 1.86 to 1.89 Å", "spin_on_each_atom": {"HSE06": 0.044, "DD-PBE0": 0.045, "r²SCAN": 0.046, "PBEsol": 0.049, "PBEsol on the mesh": 0.041}, "spin_in_its_sphere_in_HSE06": {"s": 0.003, "p": 0.026}, "isotropic_a_MHz": {"HSE06": 11.0, "DD-PBE0": 9.87, "r²SCAN": 13.4, "PBEsol": 8.28, "PBEsol on the mesh": 10.3}, "core's_part_of_a_in_HSE06_MHz": -5.44, "axial_b_MHz": {"HSE06": 4.98, "DD-PBE0": 5.1, "r²SCAN": 5.22, "PBEsol": 5.33, "PBEsol on the mesh": 4.27}, "principal_values_in_HSE06_MHz": [20.9, 6.11, 5.86], "axis_of_b_in_HSE06": "-0.26 0.95 -0.17"}], "agreement_between_methods": {"about": "Each is against HSE06. The overlap is 1 − Σ|s − s′|/Σ(|s| + |s′|) over all atoms, and is 1 where their spins are the same. The counts and the mean are over the shells above that have a principal value of 5 MHz or more in HSE06, and the mean is of the changes' sizes, in the principal value whose axis lies nearest to that of HSE06's largest.", "DD-PBE0": {"overlap_of_the_atoms'_spins": 0.97, "shells_with_the_same_sign_of_a": "8 of 8", "same_strongest_shell": true, "mean_change_in_the_largest_principal_value_percent": 8}, "r²SCAN": {"overlap_of_the_atoms'_spins": 0.96, "shells_with_the_same_sign_of_a": "8 of 8", "same_strongest_shell": true, "mean_change_in_the_largest_principal_value_percent": 13}, "PBEsol": {"overlap_of_the_atoms'_spins": 0.9, "shells_with_the_same_sign_of_a": "7 of 8", "same_strongest_shell": true, "mean_change_in_the_largest_principal_value_percent": 28}}, "host_crystal": {"space_group": "P6_3mc", "primitive_cell_Å": ["3.0779 0.0000 0.0000", "-1.5390 2.6655 0.0000", "0.0000 0.0000 10.0772"], "supercell_matrix": [[0, 4, 0], [2, -1, -1], [-5, -2, 0]], "nearest_image_Å": 12.3}, "run_times": ["a rough start in PBEsol or PBEsol+U, an HSE06 relaxation, and the couplings in HSE06 and then in the three other methods, and in PBEsol on a mesh, in VASP (161 atoms): 2,966 s on 16 vCPUs (Intel Xeon)."]}